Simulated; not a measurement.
{"property": "binding energies and charge levels of a defect pair", "host": "silicon", "formula": "Si", "space_group": "Fd-3m", "defect": "Ag on a site of Si next to an interstitial H", "symbol": "Ag_Si–H_i", "method": "The defects' values and the gaps are calculated by DFT, and not measured. The main ones are the hybrid HSE06's, with r²SCAN's beside them where those were obtained. The program is the DFT code (and for some runs version 0.2.0), a plane-wave PAW code, at 420 eV, with one mean-value k-point in each supercell. In every functional the cell is held at r²SCAN's lattice, and the host's sites and the distances between them are r²SCAN's. At each charge r²SCAN relaxed many starts in the small cell (sites, bonds made or broken, spins and random moves), and the best of those in the main cell. HSE06 then relaxed the best few at the charges that might be stable, with further starts where a carrier might settle on one atom. In the main cell the lowest states' energies add r²SCAN's change from that k-point to a 2×2×2 mesh. Charged cells have Kumagai and Oba's correction (Phys. Rev. B 89, 195205), by our own code, with the static permittivity. Band edges are the perfect crystal's in the same functional, a hybrid's from a coarse mesh plus r²SCAN's change to a fine one, and they aren't shifted to the measured gap. As a check of the size, r²SCAN's lowest structures were relaxed again in the large cell. There is no spin–orbit coupling, dispersion term or vibrational energy. Each run's spin is collinear and fixed. Open shells with no net spin were tried only on dangling bonds in a covalent crystal, or where some moments had turned over by themselves. Holes on separate anions were mostly tried only with parallel spins, so their net spin is undecided.", "known_error": "Against 60 measured levels of pairs, most of them in Si and none a deep one in an oxide, this method's HSE06 missed by 0.09 eV on average and by at most 0.42, so close levels or spins may be in the wrong order, and 14 of the 60 came out metastable or at or beyond a band's edge. Against 18 measured binding energies HSE06 missed by 0.21 eV on average and by at most 0.74, nearly always binding too strongly. Other functionals' values weren't checked against measurements. Levels in wide-gap oxides and nitrides are probably less sure, since they move with the share of exact exchange. The large cell moved about 95% of r²SCAN's levels and bindings by 0.09 eV or less, though it tends to move a layered host's further. Searching 61 defects again, with three times the random moves, found a lower state in HSE06 for 5 of them, by 0.2 to 0.5 eV, and at 7 of 183 stable charges.", "definitions": "The two parts are nearest neighbours of their kinds of site, and an interstitial lies beside its partner or on an atom beside it. A binding energy is the separate parts' energy less the pair's, so it's positive where they attract. At a fixed charge the parts share it in the cheapest way that their counted states allow, which may leave a hole (h⁺) or an electron (e⁻) to the crystal. At a given Fermi level each has its own stable charge, and electrons come and go at that level. A neutral defect is the lowest of its neutral state and its charged ones with their carriers given to the crystal, at the band's edge or self-trapped. Each charge has the lowest sites, shape and spin that were found for it, so a level may join states on unlike sites. Levels are thermodynamic. Stable charges, structures and unlabelled values are HSE06's. A level at or just beyond an edge is of a localised state, and may lie inside the real gap, above all where HSE06's is too narrow. Another functional's values are for the same charges, from its own valence band, and may lie outside its own gap. They're left out where no such state was obtained in it, or its lowest isn't counted. A state isn't counted if a carrier has over 30% of its weight spread on the far half of the atoms, so shallow, hydrogen-like levels are missing, and such a donor or acceptor shows as charged across the gap. Nor is one in which the host breaks down at an extreme charge, by joining its anions with more holes than the parts bring or by further atoms leaving their sites, though most that have a milder charge's shape do count, as do most pairs with v_O at +2. Such states weren't searched in full. A state's energy is its cell's less the perfect cell's, with its electrons exchanged at the valence band's top and no reservoir for its atoms. Its nearest atoms are in Å from its middle. An atom's moment is the spin in its share of the cell, which can be a neighbour's dangling bond's. A small v is a vacancy.", "notes_with_values_in_HSE06_unless_they_name_another_method": ["Some of these results are doubtful; see the notes after them."], "band_gap_eV": {"HSE06": 1.14, "r2SCAN": 0.77}, "binding_energies": {"at_fixed_charge": [{"reaction": "Ag_Si(0) + H_i(+1) → Ag_Si–H_i(+1)", "binding_eV": {"HSE06": 0.91, "r2SCAN": 0.93, "r2SCAN_in_the_large_cell": 0.98}}, {"reaction": "Ag_Si(-1) + H_i(+1) → Ag_Si–H_i(0)", "binding_eV": {"HSE06": 1.5, "r2SCAN": 1.42, "r2SCAN_in_the_large_cell": 1.42}}, {"reaction": "Ag_Si(0) + H_i(-1) → Ag_Si–H_i(-1)", "binding_eV": {"HSE06": 1.56, "r2SCAN": 1.44, "r2SCAN_in_the_large_cell": 1.44}}], "by_fermi_level_in_HSE06": [{"fermi_level": "the valence band's top", "reaction": "Ag_Si(+1) + H_i(+1) + e⁻ → Ag_Si–H_i(+1)", "binding_eV": {"HSE06": 0.75}}, {"fermi_level": "mid-gap", "reaction": "Ag_Si(0) + H_i(+1) + e⁻ → Ag_Si–H_i(0)", "binding_eV": {"HSE06": 1.28}}, {"fermi_level": "the conduction band's bottom", "reaction": "Ag_Si(-2) + H_i(-1) → Ag_Si–H_i(-1) + 2 e⁻", "binding_eV": {"HSE06": 1.18}}], "between_neutral_defects_in_HSE06": {"binding_eV": {"HSE06": 1.66}, "with_their_carriers_in_the_crystal": []}}, "stable_charges_in_HSE06": [1, 0, -1], "charge_transition_levels": [{"transition": "(+1/0)", "above_valence_band_eV": {"HSE06": 0.2, "r2SCAN": 0.08, "r2SCAN_in_the_large_cell": 0.12}, "below_conduction_band_in_HSE06_eV": 0.95}, {"transition": "(0/-1)", "above_valence_band_eV": {"HSE06": 0.74, "r2SCAN": 0.53, "r2SCAN_in_the_large_cell": 0.53}, "below_conduction_band_in_HSE06_eV": 0.4}], "levels_at_or_just_beyond_an_edge_in_HSE06": [{"transition": "(+2/+1)", "above_valence_band_eV": {"HSE06": -0.07, "r2SCAN": -0.18, "r2SCAN_in_the_large_cell": -0.1}, "below_conduction_band_in_HSE06_eV": 1.21}, {"transition": "(-1/-2)", "above_valence_band_eV": {"HSE06": 1.14, "r2SCAN": 0.92, "r2SCAN_in_the_large_cell": 0.91}, "below_conduction_band_in_HSE06_eV": 0.01}], "parts_alone": {"Ag_Si": {"stable_charges_in_HSE06": [1, 0, -1, -2], "charge_transition_levels": [{"transition": "(+1/0)", "above_valence_band_eV": {"HSE06": 0.16, "r2SCAN": 0.06, "r2SCAN_in_the_large_cell": 0.08}, "below_conduction_band_in_HSE06_eV": 0.98}, {"transition": "(0/-1)", "above_valence_band_eV": {"HSE06": 0.79, "r2SCAN": 0.57, "r2SCAN_in_the_large_cell": 0.56}, "below_conduction_band_in_HSE06_eV": 0.35}, {"transition": "(-1/-2)", "above_valence_band_eV": {"HSE06": 1.12, "r2SCAN": 0.91, "r2SCAN_in_the_large_cell": 0.9}, "below_conduction_band_in_HSE06_eV": 0.03}], "levels_at_or_just_beyond_an_edge_in_HSE06": [{"transition": "(+2/+1)", "above_valence_band_eV": {"HSE06": -0.08, "r2SCAN": -0.15, "r2SCAN_in_the_large_cell": -0.11}, "below_conduction_band_in_HSE06_eV": 1.22}]}, "H_i": {"stable_charges_in_HSE06": [1, -1], "charge_transition_levels": [{"transition": "(+1/-1)", "above_valence_band_eV": {"HSE06": 0.8, "r2SCAN": 0.56, "r2SCAN_in_the_large_cell": 0.56}, "below_conduction_band_in_HSE06_eV": 0.35}], "levels_of_metastable_charges_between": [{"transition": "(+1/0)", "above_valence_band_eV": {"HSE06": 0.95, "r2SCAN": 0.62, "r2SCAN_in_the_large_cell": 0.59}, "below_conduction_band_in_HSE06_eV": 0.2}, {"transition": "(0/-1)", "above_valence_band_eV": {"HSE06": 0.64, "r2SCAN": 0.5, "r2SCAN_in_the_large_cell": 0.52}, "below_conduction_band_in_HSE06_eV": 0.5}]}}, "states": [{"method": "HSE06, with r²SCAN's change to the finer mesh in its energy", "charge": 2, "stable_for_fermi_levels_eV": null, "net_spin_μB": 0, "structure": "One Ag lies between the sites, with 1 H at 2.40 Å and 6 Si at 2.51 to 2.93 Å. One H lies between the sites, with 1 Si at 1.49 Å. A 4-fold site of Si is empty, 1.36 Å from the Ag and 1.04 Å from the H. Those two atoms are 2.40 Å apart.", "energy_eV": {"HSE06": -6970.355}, "of_which_Kumagai_Oba_correction_eV": 0.431}, {"method": "HSE06, with r²SCAN's change to the finer mesh in its energy", "charge": 1, "stable_for_fermi_levels_eV": [0.0, 0.2], "net_spin_μB": 1, "structure": "One Ag lies on a 4-fold site of Si, with 1 H at 1.77 Å and 4 Si at 2.40 to 2.77 Å. One H lies between the sites, with 1 Si at 1.55 Å and 1 Ag at 1.77 Å. Those two atoms are 1.77 Å apart. Its largest moments, in μB, are 0.30 on Si, 0.14 on Ag and 0.11 on Si.", "energy_eV": {"HSE06": -6970.421}, "of_which_Kumagai_Oba_correction_eV": 0.127, "nearest_atoms": ["Ag 0.64 0.61 0.02", "H -0.64 -0.61 -0.02", "Si -1.01 -1.14 1.39", "Si 2.17 1.91 1.33", "Si -2.30 -2.42 -0.05", "Si -0.81 1.91 -1.58", "Si 2.07 -0.89 -1.49", "Si -3.51 -0.92 -1.43", "Si -2.18 0.46 2.65"], "next_state_found": {"method": "HSE06, with r²SCAN's change to the finer mesh in its energy", "higher_by_eV": {"HSE06": 0.23}, "net_spin_μB": 1, "structure": "One Ag lies on a 4-fold site of Si, with 4 Si at 2.51 to 2.79 Å. One H lies between the sites, with 1 Si at 1.52 Å. Those two atoms are 4.31 Å apart. Its largest moments, in μB, are 0.28 on Si, 0.16 on Ag and 0.13 on Si."}}, {"method": "HSE06, with r²SCAN's change to the finer mesh in its energy", "charge": 0, "stable_for_fermi_levels_eV": [0.2, 0.74], "net_spin_μB": 2, "structure": "One H lies between the sites, with 1 Si at 1.48 Å. One Ag lies 0.68 Å from a 4-fold site of Si, with 1 H at 1.89 Å and 3 Si at 2.43 to 2.44 Å. Those two atoms are 1.89 Å apart. Its largest moments, in μB, are 0.31 on Si, 0.31 on Si, 0.29 on Si and 0.27 on Ag.", "energy_eV": {"HSE06": -6970.226}, "of_which_Kumagai_Oba_correction_eV": 0, "nearest_atoms": ["H -0.57 -0.58 -0.48", "Ag 0.57 0.58 0.48", "Si -1.38 -1.37 -1.43", "Si 1.68 1.69 -1.37", "Si -1.29 1.70 1.60", "Si 1.69 -1.29 1.60", "Si -2.62 -2.62 0.09", "Si 0.18 -2.59 -2.68", "Si -2.59 0.18 -2.68"], "next_state_found": {"method": "HSE06, with r²SCAN's change to the finer mesh in its energy", "higher_by_eV": {"HSE06": 0.1}, "net_spin_μB": 0, "structure": "One Ag lies on a 4-fold site of Si, with 1 H at 1.78 Å and 4 Si at 2.36 to 2.84 Å. One H lies between the sites, with 1 Si at 1.53 Å and 1 Ag at 1.78 Å. Those two atoms are 1.78 Å apart."}}, {"method": "HSE06, with r²SCAN's change to the finer mesh in its energy", "charge": -1, "stable_for_fermi_levels_eV": [0.74, 1.14], "net_spin_μB": 1, "structure": "One Ag lies on a 4-fold site of Si, with 1 H at 1.77 Å and 4 Si at 2.36 to 2.79 Å. One H lies between the sites, with 1 Si at 1.54 Å and 1 Ag at 1.77 Å. Those two atoms are 1.77 Å apart. Its largest moments, in μB, are 0.21 on Si, 0.20 on Si and 0.16 on Ag.", "energy_eV": {"HSE06": -6969.481}, "of_which_Kumagai_Oba_correction_eV": 0.063, "nearest_atoms": ["Ag 0.63 0.62 0.01", "H -0.63 -0.62 -0.01", "Si -1.07 -1.06 -1.43", "Si 1.94 1.94 -1.44", "Si 1.86 -0.87 1.52", "Si -0.86 1.86 1.52", "Si -2.36 -2.36 0.01", "Si -3.59 -0.89 1.40"], "next_state_found": {"method": "HSE06, with r²SCAN's change to the finer mesh in its energy", "higher_by_eV": {"HSE06": 0.02}, "net_spin_μB": 1, "structure": "One Ag lies 0.62 Å from a 4-fold site of Si, with 1 H at 1.86 Å and 3 Si at 2.37 to 2.42 Å. One H lies between the sites, with 1 Si at 1.48 Å. Those two atoms are 1.86 Å apart. Its largest moments, in μB, are 0.23 on Si, 0.20 on Si and 0.15 on Ag."}}, {"method": "HSE06, with r²SCAN's change to the finer mesh in its energy", "charge": -2, "stable_for_fermi_levels_eV": null, "net_spin_μB": 0, "structure": "One Ag lies on a 4-fold site of Si, with 1 H at 1.73 Å and 4 Si at 2.35 to 2.67 Å. One H lies between the sites, with 1 Si at 1.58 Å and 1 Ag at 1.73 Å. Those two atoms are 1.73 Å apart.", "energy_eV": {"HSE06": -6968.343}, "of_which_Kumagai_Oba_correction_eV": 0.324}], "search": {"charges_tried": [-4, -3, -2, -1, 0, 1, 2, 3, 4], "r2SCAN_relaxations_in_the_small_cell": 521, "r2SCAN_relaxations_in_the_main_cell": 69, "HSE06_relaxations": 18}, "host_crystal": {"lattice": "relaxed in r²SCAN", "primitive_cell_Å": ["0.0000 2.7221 -2.7221", "-2.7221 -2.7221 0.0000", "0.0000 2.7221 2.7221"], "atoms_Å": ["Si -2.0415 0.6805 -2.0416", "Si -0.6805 2.0416 2.0416"], "static_permittivity_in_r2SCAN_xx_yy_zz": [11.7, 11.7, 11.7], "supercells": {"small": {"atoms": 64, "nearest_image_Å": 10.9}, "main": {"atoms": 216, "nearest_image_Å": 16.3, "matrix": [[-3, -6, -3], [-3, 0, 3], [-3, 0, -3]], "k_point": [0.23, -0.23, -0.25]}, "large": {"atoms": 512, "nearest_image_Å": 21.8}}}, "notes_on_the_results": {"notes_with_values_in_HSE06_unless_they_name_another_method": ["Ag_Si–H_i(0) has another spin within 0.1 eV, so its spin is undecided.", "Ag_Si(+1) has another spin within 0.1 eV, so its spin is undecided.", "Ag_Si(-1) has another spin within 0.1 eV, so its spin is undecided."]}, "run_times": ["search of many r²SCAN relaxations, four at a time, in the small cell, 14 runs (64 to 65 atoms): 618 to 1,294 s each on 16 vCPUs (AMD EPYC).", "r²SCAN relaxation, in the main cell, 70 runs: 70 to 3,096 s each on 8 vCPUs (AMD EPYC).", "HSE06 band edges, in the primitive cell (2 atoms): 7 s on 32 vCPUs (AMD EPYC).", "r²SCAN band edges, in the primitive cell, 2 runs (2 atoms): 6 to 14 s each on 32 vCPUs (AMD EPYC).", "HSE06 relaxation, in the main cell, 19 runs: 7 to 34 s each on one H100.", "r²SCAN single point, in the main cell on 2×2×2 k-points, 30 runs: 87 to 599 s each on 16 vCPUs (AMD EPYC).", "r²SCAN single point, in the main cell, 14 runs: 51 to 206 s each on 8 vCPUs (AMD EPYC).", "r²SCAN relaxation, in the large cell: 113 s on 32 vCPUs (AMD EPYC).", "r²SCAN relaxation, in the large cell, 5 runs: 10 to 19 s each on one H100."]}